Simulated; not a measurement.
{"formula": "ZrAgZn2", "space_group": "Cmcm", "property": "electric field gradients and quadrupole couplings", "method": {"name": "r²SCAN", "program": "dft", "known_error": "In our tests on 74 crystals, 83 quadrupole couplings of various elements lay typically 10% from the measured ones, and within 25% four times in five, though small ones can be far off."}, "notes": ["The gradients are for atoms at rest. Vzz is the tensor's principal value of largest size. A coupling is the size of eQVzz/h, for the isotope's tabulated quadrupole moment Q (Stone, IAEA, INDC(NDS)-0833, 2021)."], "caution": "Some of these results are doubtful; see the notes after them.", "values": {"sites": {"Zr": {"Vzz_1e21_V_per_m2": 0.87, "asymmetry": 0.62, "isotope": "91Zr", "quadrupole_coupling_size_MHz": 3.71, "highest_NQR_line_MHz": 1.05}, "Ag": {"Vzz_1e21_V_per_m2": 2.33, "asymmetry": 0.58}, "Zn": {"Vzz_1e21_V_per_m2": 1.63, "asymmetry": 0.07, "Vzz_axis": "at 37° to its shortest bond (to Zn)", "isotope": "67Zn", "quadrupole_coupling_size_MHz": 4.82, "highest_NQR_line_MHz": 1.44}}}, "structure": {"cell": {"a": 4.362, "b": 9.929, "c": 6.281}, "sites": [["Zr", "4c", 0, 0.087, 0.25], ["Ag", "4c", 0, 0.7973, 0.25], ["Zn", "8f", 0, 0.3813, 0.0516]], "relaxed_in": "r²SCAN", "starting_structure": "a guess, made by putting other elements into a known structure and scaling its cell"}, "ground_state": {"method": "r²SCAN", "program": "dft", "energy_above_hull_meV_per_atom": 113, "magnetic_order": "none"}, "notes_on_the_results": {"notes": ["Among the atoms of Zn, Vzz lies along 2 different directions.", "At Zr and Ag, a coarser mesh of k-points may change the gradient by up to a quarter, or by 0.04 × 10²¹ V/m² where it is small."]}, "run_times": {"this_property": ["r²SCAN single point with electric field gradients, 2 runs (8 atoms): 15 s (1,350 k-points) and 32 s (3,000 k-points) on 16 vCPUs (Intel Xeon)."]}}